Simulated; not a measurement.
{"formula": "BiVO4", "space_group": "I4_1/a", "property": "infrared spectrum", "method": {"name": "r²SCAN, from the harmonic vibrations at Γ and the Born charges", "program": "dft", "known_error": "In our tests of r²SCAN on 200 measured infrared and Raman lines of 41 crystals, half of the frequencies were within 1.6% and nine in ten within 7%, soft ones worst, but no intensity was compared with a measurement."}, "notes": ["By symmetry, the optical modes are 3Ag + 5Bg + 5Eg, seen in Raman spectra alone; 4Au + 4Eu, seen in infrared spectra alone; and 3Bu, seen in neither.", "The lines are at their harmonic, transverse frequencies. Stability away from Γ wasn't calculated. Only some are described one by one, mostly the strongest. Intensities are areas, averaged over directions and for a mole of the formula as it's written. A relative one has the largest as 100, and is null where symmetry forbids the line. Brackets give the direction of the field that is absorbed. Only the main shares of the kinetic energy are given. A line with no motion named may still stretch bonds.", "The values leave out spin–orbit coupling.", "The remaining notes are on the crystal's structure and ground state.", "With spin–orbit coupling a gap in r²SCAN is usually too narrow, so it needn't be nearer the real one than the gap without."], "structure": {"origin_choice": 2, "cell": {"a": 5.121, "c": 11.621}, "sites": [["Bi", "4a", 0, 0.25, 0.125], ["V", "4b", 0, 0.25, 0.625], ["O", "16f", 0.1391, 0.0011, 0.7037]], "relaxed_in": "r²SCAN", "starting_structure": "a measured one from the Crystallography Open Database"}, "values": {"infrared_active_lines": 8, "strongest_line_cm-1": 704, "its_intensity_km_per_mol": 5227, "total_intensity_km_per_mol": 9473, "highest_polar_longitudinal_frequency_cm-1": 887, "lines": [{"frequency_cm-1": 55, "symmetry": "Eg", "relative_intensity": null, "raman_active": true, "kinetic_energy": "Bi 89%"}, {"frequency_cm-1": 63, "symmetry": "Au (∥ c)", "relative_intensity": 9, "raman_active": false, "kinetic_energy": "Bi 35%, O 35%, V 30%", "motion": "shifts VO₄ groups"}, {"frequency_cm-1": 100, "symmetry": "Eu (⊥ c)", "relative_intensity": 31, "raman_active": false, "kinetic_energy": "O 54%, Bi 27%, V 19%", "motion": "stretches Bi–O"}, {"frequency_cm-1": 142, "symmetry": "Eu (⊥ c)", "relative_intensity": 2, "raman_active": false, "kinetic_energy": "O 90%", "motion": "turns VO₄ groups"}, {"frequency_cm-1": 275, "symmetry": "Au (∥ c)", "relative_intensity": 3, "raman_active": false, "kinetic_energy": "O 82%, V 18%", "motion": "bends VO₄ groups"}, {"frequency_cm-1": 340, "symmetry": "Eu (⊥ c)", "relative_intensity": 4, "raman_active": false, "kinetic_energy": "O 77%, V 23%", "motion": "bends VO₄ groups"}, {"frequency_cm-1": 421, "symmetry": "Au (∥ c)", "relative_intensity": 3, "raman_active": false, "kinetic_energy": "O 95%", "motion": "bends VO₄ groups"}, {"frequency_cm-1": 704, "symmetry": "Eu (⊥ c)", "relative_intensity": 100, "raman_active": false, "kinetic_energy": "O 59%, V 41%", "motion": "stretches V–O antisymmetrically"}, {"frequency_cm-1": 715, "symmetry": "Au (∥ c)", "relative_intensity": 29, "raman_active": false, "kinetic_energy": "O 68%, V 32%", "motion": "stretches V–O antisymmetrically"}, {"frequency_cm-1": 825, "symmetry": "Ag", "relative_intensity": null, "raman_active": true, "kinetic_energy": "O 100%", "motion": "stretches V–O symmetrically"}], "all_absorbing_lines_cm-1": [63, 100, 142, 275, 340, 421, 704, 715], "their_relative_intensities": [9, 31, 2, 3, 4, 3, 100, 29]}, "measured": ["The measured highest Raman-active phonon that isn't an LO mode is 831 cm⁻¹, at room temperature, by Raman scattering, on single crystals and a powder, for the crystal whose published structure has space group C2/c (Pellicer-Porres et al., Physical Review B, 2018).", "A measured frequency includes anharmonicity, which a harmonic one leaves out, and a mode that the measurement doesn't see can lie higher."], "ground_state": {"method": "r²SCAN", "program": "dft", "energy_above_hull_meV_per_atom": 0, "magnetic_order": "none"}, "notes_on_the_results": {"notes": ["The Born charges, as means over directions and each element's atoms, are 5.81 for Bi, 5.04 for V and −2.71 for O.", "The remaining notes are on the crystal's structure and ground state.", "The crystal's relaxation began in space group C2/c with 12 atoms in the primitive cell, and ended within 0.03 Å of the higher symmetry of space group I4_1/a.", "Without spin–orbit coupling, a wide gap in r²SCAN of an oxide of Bi is typically within about 10% of the measured edge of absorption."]}, "run_times": {"this_property": ["r²SCAN DFPT Γ-point phonons, permittivity and Born charges with their ground state (12 atoms, 96 k-points, 192-point k-mesh for the field's response in a reduced basis): 3.2 min on 16 vCPUs (AMD EPYC)."]}}